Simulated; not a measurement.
{"formula": "Sr3CaNi", "space_group": "P2_1/m", "property": "orbital make-up of the electronic states", "method": {"name": "r²SCAN, with Löwdin's projections of the states", "program": "our DFT code", "known_error": "In our tests on 61 crystals, our DFT code and VASP agreed within 0.05 eV on a centre and 1 point on a share nine times in ten, but another choice of orbitals often changes a share by 10 to 60% of itself, and typically moves a centre by 0.1 eV, or by 0.3 for an early metal's d and 0.7 for a metal's p."}, "notes": ["Our DFT code projects the states on free atoms' orbitals, made orthogonal by Löwdin's method, and our own script averages over energy, so counts and shares are approximate.", "A shell's centre is the mean energy of the middle 80% of its filled states, over all its element's atoms, and its marks are the means around their 10% and 90% points. Its count includes its share of the bonds, so a formally empty shell has one too.", "Energies are from the Fermi level, and states are counted down to −12 eV. A shell may have gaps between its marks, so its centre is a mean and needn't be a level. Weight in a distant band can pull a mark far out, and the centre too.", "Densities of states are of both spins, and are converged to about 5%, except beside narrow peaks and in dips. Those at the Fermi level are averaged over about 0.1 eV, so beside a steep edge they take in its tail.", "The rest of the states lies in shells that aren't named, such as most elements' outer s, or in no orbital, as between the atoms. Most metals' empty p shells aren't projected on, so their neighbours' counts and shares take in part of that weight.", "The empty d shells of Sr and Ca are projected on for the shares, and not for the counts.", "The d shells of Sr and Ca are wide enough to take in part of the neighbours' states, so their weight at the Fermi level can be too high.", "The remaining notes are on the crystal's structure and ground state.", "r²SCAN can give a metal moments that are too large, or that the real one lacks, and can choose the wrong order."], "caution": "The crystal's structure or ground state is in some doubt; see the notes after the results.", "structure": {"cell": {"a": 9.983, "b": 4.142, "c": 10.916, "beta": 105.55}, "sites": [["Sr", "2e", 0.0362, 0.25, 0.1838], ["Sr", "2e", 0.5979, 0.25, 0.7429], ["Sr", "2e", 0.7543, 0.25, 0.4457], ["Ca", "2e", 0.3176, 0.25, 0.9268], ["Ni", "2e", 0.4537, 0.25, 0.4757]], "relaxed_in": "r²SCAN", "starting_structure": "a calculated one from the Alexandria database"}, "values": {"filled_shells": {"Ni 3d": {"electrons_per_atom": 9.1, "centre_eV": -1.64, "lower_mark_eV": -2.6, "upper_mark_eV": -0.6}}, "states_at_the_fermi_level_per_eV_per_atom": 0.71, "mean_states_per_eV_per_atom_in_ranges_from_the_fermi_level": {"−1.5 to 0 eV": 1.14, "−0.3 to 0 eV": 0.82, "0 to 0.3 eV": 0.82, "0 to 1.5 eV": 1.26}, "shares_at_the_fermi_level_percent": {"Sr 4d": 50, "Ni 3d": 15, "Ca 3d": 13, "the rest": 22}, "states_at_the_fermi_level_per_eV_per_atom_of_its_element": {"Sr 4d": 0.6, "Ca 3d": 0.46, "Ni 3d": 0.52}}, "ground_state": {"method": "r²SCAN", "program": "our DFT code", "energy_above_hull_meV_per_atom": 89, "magnetic_order": "antiferromagnetic", "kind_of_order_is_decided_in_this_method": false}, "notes_on_the_results": {"notes": ["Within 1.5 eV of the Fermi level the density of states, per eV and atom and averaged over about 0.1 eV, is highest (1.57) at −1.35 eV. It stays above half of that from −2.63 to −0.12 eV, which reaches beyond those 1.5 eV. Within 1.5 eV of the Fermi level it is lowest (0.71) at +0.05 eV.", "The remaining notes are on the crystal's structure and ground state.", "The magnetic order is undecided, since the lowest states are too close to rank with confidence."]}, "run_times": {"this_property": ["Our DFT code, r²SCAN single point with density of states, with its SCF unconverged, 2 runs (20 atoms, 81 k-points, 384-point k-mesh for the density of states, spin-polarised): 8.5 to 11 min each on 16 vCPUs (Intel Xeon).", "Our DFT code, r²SCAN single point with density of states, 2 runs (20 atoms, 81 k-points, 384-point k-mesh for the density of states, spin-polarised): 14 to 27 min each on 32 vCPUs.", "Together these used 27 vCPU-hours.", "Of these, the runs added for the analysis of the shells (methods run: r²SCAN) used 10 vCPU-hours.", "Of these, the runs added for the analysis of the Fermi level (methods run: r²SCAN) used 17 vCPU-hours.", "A calculation may also rest on runs that weren't added for it."]}}